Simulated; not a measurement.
{"formula": "RbLiZnCl4", "space_group": "P2_1/m", "property": "Bader charges", "method": {"name": "r²SCAN+rVV10, with Bader's analysis of the density", "program": "our DFT code", "known_error": "In our tests on over 100 crystals, our DFT code's and VASP's mean charges of an element differed by 0.01 e in the median, and by about 0.3 e at most, in perchlorates, where our DFT code's match a calculation with all the electrons."}, "notes": ["A Bader charge is not an oxidation state: in a salt it's usually smaller, and in an alloy it also counts how the atoms share the space.", "Our own script averages the atoms' charges, and gives any maximum of the density on a bond between two like atoms of a non-metal or metalloid to those atoms.", "The remaining notes are on the crystal's structure and ground state.", "The gap of a halide in r²SCAN+rVV10 is typically 25 to 35% too narrow, by our tests."], "caution": "The crystal's structure or ground state is in some doubt; see the notes after the results.", "values": {"mean_charges_e": {"Rb": 0.88, "Li": 0.91, "Zn": 1.15, "Cl": -0.74}, "mean_basin_volumes_Å3": {"Rb": 28.0, "Li": 3.8, "Zn": 12.2, "Cl": 32.1}}, "structure": {"cell": {"a": 5.914, "b": 6.899, "c": 9.285, "beta": 114.48}, "sites": [["Rb", "2e", 0.1392, 0.25, 0.4139], ["Li", "2e", 0.3742, 0.25, 1.006], ["Zn", "2e", 0.676, 0.25, 0.809], ["Cl", "2e", 0.0041, 0.25, 0.0411], ["Cl", "2e", 0.7527, 0.25, 0.5931], ["Cl", "4f", 0.4024, 0.0056, 0.7954]], "relaxed_in": "r²SCAN+rVV10", "starting_structure": "a calculated one from the Alexandria database"}, "ground_state": {"method": "r²SCAN+rVV10", "program": "our DFT code", "energy_above_hull_meV_per_atom": 26, "magnetic_order": "none"}, "notes_on_the_results": {"notes": ["The remaining notes are on the crystal's structure and ground state.", "The crystal's relaxation moved far from the starting structure."]}, "run_times": {"this_property": ["Our DFT code, r²SCAN+rVV10 single point with Bader charges (14 atoms, 120 k-points): 11 s on 16 vCPUs (Intel Xeon)."]}}